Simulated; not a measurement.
{"formula": "CsAgCl2", "space_group": "Cmcm", "property": "lattice thermal conductivity", "of": {"temperature_K": 300}, "method": {"name": "the phonons' Boltzmann equation with three-phonon, four-phonon and isotope scattering, and wave-like tunnelling between branches, on forces from r²SCAN+rVV10", "program": "The DFT code, phono3py 4.13 and FourPhonon 1.3, with our own scripts for the force constants", "known_error": "In our tests near 300 K, some in PBEsol, crystals that were too anharmonic for this method or had imaginary modes came out at 0.3 to 4 times the measured value."}, "notes": ["An element's sites are numbered in the order in which the structure lists them.", "Wavevectors q are in the reciprocal axes of the conventional cell. After ≡ comes the shortest equivalent one.", "The remaining notes are on the crystal's structure and ground state.", "r²SCAN+rVV10 puts Cu's and Ag's filled d levels too high, so such a compound's gap is typically 1 to 2 eV too narrow, and can close."], "caution": "Some of these results are doubtful; see the notes after them.", "values": {"conductivity_W_per_m_K": null}, "structure": {"cell": {"a": 4.348, "b": 19.109, "c": 5.576}, "sites": [["Cs", "4c", 0, 0.0838, 0.25], ["Ag", "4c", 0, 0.3007, 0.25], ["Cl", "4c", 0, 0.4325, 0.25], ["Cl", "4c", 0, 0.724, 0.25]], "relaxed_in": "r²SCAN+rVV10", "starting_structure": "a measured one from the Crystallography Open Database"}, "ground_state": {"method": "r²SCAN+rVV10", "program": "dft", "energy_above_hull_meV_per_atom": 0, "magnetic_order": "none"}, "notes_on_the_results": {"notes": ["The conductivity isn't settled, since in displacements as large as thermal motion's at 300 K the cubic forces are 36.5% of the harmonic ones, and we trust force constants of the lattice at rest only up to 30%. The fitted force constants give no imaginary phonon.", "Its phonons' widths are on average 13.0% of their frequencies, where we trust this perturbation theory only up to 8%. The solution itself came to 0.50 W/(m K), as a mean over directions. That and the figures below may be far off, and count as no values. In our tests, crystals that were too anharmonic mostly came out at 0.4 to 0.9 times their measured conductivities, but CuI at 4 times. The force constants were fitted to the forces in 140 randomly displaced supercells, with Born charges found by perturbation theory with r²SCAN.", "By direction, the solution came to 0.47 W/(m K) along a, 0.44 along b and 0.60 along c.", "The heat capacity is 1.39 MJ/(m³ K). In displacements as large as classical thermal motion's, the cubic forces are 36% of the harmonic ones. The strongest bonds set that figure, which says little of a loosely held atom. Over all the modes, most of which carry little heat, the phonons' widths are on average 13.0% of their frequencies. Four-phonon collisions make 20% of the scattering of those that carry the heat.", "Half of the heat is carried by phonons below 26 cm⁻¹, and nine tenths below 98, in a spectrum that reaches 224. Half is carried by free paths of over 5.1 nm, in modes that hold 1.4% of the heat capacity. Half is carried by phonons that are faster than 1.2 km/s, and half by those that live longer than 3.8 ps. These medians follow whichever modes still carry the heat, so more scattering can raise them.", "By frequency, in steps of 20 cm⁻¹ from zero, the shares of the heat are 36, 34, 13, 6, 1, 3 and 3%, with 4% above 140. By branch, counted from the lowest at each wavevector, the first 6 carry 27, 19, 22, 3, 5 and 2%, and the other 18 together 22%.", "These are the 8 modes with the largest shares of the heat on this mesh of 1,326 wavevectors, each with its number of equivalent wavevectors, its frequency, speed and lifetime, and their joint share: branch 1 at q = (0, 0, 1/13), ×2, 6 cm⁻¹, 1.2 km/s, 190 ps, 3.3%; branch 1 at q = (0, 1/3, 0), ×2, 7 cm⁻¹, 1.2 km/s, 120 ps, 2.9%; branch 3 at q = (0, 1/3, 1/13), ×4, 21 cm⁻¹, 2.8 km/s, 15 ps, 2.7%; branch 3 at q = (0, 1/3, 0), ×2, 18 cm⁻¹, 3.0 km/s, 16 ps, 2.3%; branch 3 at q = (0, 0, 1/13), ×2, 14 cm⁻¹, 3.0 km/s, 20 ps, 2.0%; branch 3 at q = (1/17, 1/3, 1/13), ×8, 25 cm⁻¹, 2.6 km/s, 6.5 ps, 1.9%; branch 1 at q = (1/17, 1/3, 1/13), ×8, 11 cm⁻¹, 1.3 km/s, 22 ps, 1.7%; branch 3 at q = (1/17, 0, 0), ×2, 12 cm⁻¹, 2.5 km/s, 23 ps, 1.6%. The modes nearest Γ also stand for the longer waves that the mesh misses, so their shares, and those of the lowest frequencies, depend on the mesh. The four-phonon rates are sampled at random, so the lifetime and share of a mode that is scattered mostly that way can be far off.", "It would be 20% higher without four-phonon scattering, the same with one isotope of each element, and the same by relaxation times, which treat every collision as resisting the flow. Tunnelling between modes gives 25% of it, or 0.13 W/(m K), which is left out of the shares of the heat above. Our own correction for the longest sound waves, which phono3py's mesh samples poorly, gives 9% of the conductivity. In grains of 100 nm, whose walls scatter every phonon, it is 0.44 W/(m K), or 88% as much. That includes 0.13 W/(m K) of tunnelling, which was calculated again with the walls' scattering added to the modes' widths. Of the heat in those grains, tunnelling aside, half is carried below 30 cm⁻¹ and nine tenths below 111, and the lowest three branches carry 63%. With tunnelling, the conductivity within such a grain is 0.43 W/(m K) along a, 0.38 along b and 0.53 along c. Tunnelling isn't calculated again for the mean values without four-phonon scattering and with one isotope of each element, but is held at 0.13 W/(m K).", "By the fitted force constants, the lowest optical mode at Γ is 32 cm⁻¹, moving the atoms mostly along c, with 47% of its kinetic energy on Ag, 39% on Cs and 14% on Cl; and the lowest mode of the waves that double the cell, at the zone-boundary point q = (1, 0, 0) ≡ (0, 1, 0), is 19 cm⁻¹, moving the atoms mostly along c, with 78% of its kinetic energy on Cs and 18% on Cl (17% on Cl1). Under 40 cm⁻¹ the fit can be off by tens of cm⁻¹, and can hide a weak instability. A mode can be low because its atoms are heavy, so these shares needn't show which atom is held most loosely.", "At 300 K its phonons are strongly damped. Heat then also shifts their frequencies, which is left out, and can change the value by a third or more.", "A separate calculation of its harmonic spectrum, by frozen waves, found no imaginary mode at its own wavevectors."]}, "run_times": {"this_property": ["Drawing of randomly displaced supercells: 1 s on 4 vCPUs (Intel Xeon).", "r²SCAN+rVV10 single point, 50 runs: from 14 s (24 atoms, 6 k-points) to 23 s (40 atoms, 3 k-points) on 4 vCPUs (AMD EPYC), summing to 14 min.", "r²SCAN+rVV10 single point, 94 runs: from 6 s (40 atoms, 4 k-points) to 14 s (40 atoms, 2×2×2 k-mesh) on 16 vCPUs (AMD EPYC), summing to 14 min.", "r²SCAN DFPT permittivity and Born charges with their ground state (8 atoms, 40 k-points, further k-points of its own for the field's response): 31 s on 4 vCPUs (AMD EPYC).", "phono3py and FourPhonon, phonon Boltzmann transport with three-phonon scattering and randomly sampled four-phonon processes, after a fit of force constants to given forces (8 atoms, 1,326 three-phonon q-points): 4.0 min on 16 vCPUs (Intel Xeon).", "Together these used 5.9 vCPU-hours."]}}